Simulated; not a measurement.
{"formula": "AgAuSb4", "space_group": "P2_1/c", "property": "orbital make-up of the electronic states", "method": {"name": "r²SCAN+rVV10, with Löwdin's projections of the states", "program": "our DFT code", "known_error": "In our tests on 61 crystals, our DFT code and VASP agreed within 0.05 eV on a centre and 1 point on a share nine times in ten, but another choice of orbitals often changes a share by 10 to 60% of itself, and typically moves a centre by 0.1 eV, or by 0.3 for an early metal's d and 0.7 for a metal's p."}, "notes": ["Our DFT code projects the states on free atoms' orbitals, made orthogonal by Löwdin's method, and our own script averages over energy, so counts and shares are approximate.", "A shell's centre is the mean energy of the middle 80% of its filled states, over all its element's atoms, and its marks are the means around their 10% and 90% points. Its count includes its share of the bonds, so a formally empty shell has one too.", "Energies are from the Fermi level, and states are counted down to −12 eV, or −17 for Sb 5s and Sb 5p. A shell may have gaps between its marks, so its centre is a mean and needn't be a level. Weight in a distant band can pull a mark far out, and the centre too.", "Densities of states are of both spins, and are converged to about 5%, except beside narrow peaks and in dips. Those at the Fermi level are averaged over about 0.1 eV, so beside a steep edge they take in its tail.", "The rest of the states lies in shells that aren't named, such as most elements' outer s, or in no orbital, as between the atoms. Most metals' empty p shells aren't projected on, so their neighbours' counts and shares take in part of that weight.", "These states are calculated without spin–orbit coupling, which would split Au 5d and Sb 5p."], "structure": {"cell": {"a": 6.725, "b": 6.712, "c": 6.7, "beta": 90.48}, "sites": [["Ag", "2a", 0, 0, 0], ["Au", "2d", 0.5, 0, 0.5], ["Sb", "4e", 0.1248, 0.1231, 0.3787], ["Sb", "4e", 0.377, 0.6237, 0.3745]], "relaxed_in": "r²SCAN+rVV10", "starting_structure": "a calculated one from the Alexandria database"}, "values": {"filled_shells": {"Ag 4d": {"electrons_per_atom": 9.7, "centre_eV": -5.54, "lower_mark_eV": -6.2, "upper_mark_eV": -4.6}, "Au 5d": {"electrons_per_atom": 9.5, "centre_eV": -5.5, "lower_mark_eV": -6.6, "upper_mark_eV": -4.2}, "Sb 5s": {"electrons_per_atom": 1.8, "centre_eV": -9.27, "lower_mark_eV": -11.4, "upper_mark_eV": -3.5}, "Sb 5p": {"electrons_per_atom": 3.3, "centre_eV": -3.13, "lower_mark_eV": -7.0, "upper_mark_eV": -0.7}}, "states_at_the_fermi_level_per_eV_per_atom": 0.41, "mean_states_per_eV_per_atom_in_ranges_from_the_fermi_level": {"−1.5 to 0 eV": 0.48, "−0.3 to 0 eV": 0.45, "0 to 0.3 eV": 0.38, "0 to 1.5 eV": 0.44}, "shares_at_the_fermi_level_percent": {"Sb 5p": 75, "Sb 5s": 9, "Au 5d": 5, "Ag 4d": 5, "the rest": 6}, "states_at_the_fermi_level_per_eV_per_atom_of_its_element": {"Ag 4d": 0.12, "Au 5d": 0.13, "Sb 5s": 0.056, "Sb 5p": 0.47}}, "ground_state": {"method": "r²SCAN+rVV10", "program": "our DFT code", "energy_above_hull_meV_per_atom": 74, "magnetic_order": "none"}, "notes_on_the_results": {"notes": ["Within 1.5 eV of the Fermi level the density of states, per eV and atom and averaged over about 0.1 eV, is highest (0.70) at −1.25 eV. Within 1.5 eV of the Fermi level it is lowest (0.28) at +0.75 eV."]}, "run_times": {"this_property": ["Our DFT code, r²SCAN+rVV10 single point with density of states (12 atoms, 6×6×6 k-mesh, 10×10×10 k-mesh for the density of states): 78 s on 16 vCPUs (AMD EPYC)."]}}